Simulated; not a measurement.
{"title": "On HfF₄(100), TiCl₄ hands one Cl to one Hf atom that has 1 already, and leaves with one of the surface's halogen atoms", "sort": "barrier of a ligand exchange", "process": "A model of a step in thermal atomic layer etching. Materials and reagents are varied systematically, so this pair needn't be a known or workable etch.", "equation": "F* + TiCl₄ → Cl* + TiFCl₃", "notation": "A star marks what is bound to the surface. Each gas is the one written molecule, though some would condense or form dimers, as those of Al and Ga do strongly.", "surface": "HfF₄(100). The reacting atom is one of the top Hf atoms, chosen for its low coordination. Before any exchange it has 6 F as neighbours, of which 1 F is terminal. Only paths that hand the ligand to that atom were searched. It already carries 1 Cl in place of as many of the surface's F, in the lowest form that a search with the potential and DFT's relaxations found.", "series": [{"series": "On fluorides and fluorinated surfaces, TiCl₄ hands one Cl to a metal atom that has 1 already, and leaves with one of the surface's halogen atoms", "what_changes": "the surface", "here": "HfF₄(100)"}, {"series": "On HfF₄(100), a reagent hands one Cl to one Hf atom that has 1 already, and leaves with one of the surface's halogen atoms", "what_changes": "the reagent", "here": "TiCl₄"}, {"series": "On HfF₄(100), TiCl₄ hands one Cl after another to one Hf atom", "what_changes": "the number that the atom has already", "here": 1}], "method": {"slab": "The slab was cut from the crystal, at r²SCAN+rVV10's lattice, as a stoichiometric and nonpolar one whose ending the learned potential PET-MAD chose. Both its sides were relaxed in r²SCAN+rVV10 before its lowest atoms were held. For this record DFT relaxed all but the 54 held atoms of the slab's 160 (Hf₃₂ClF₁₂₇), in a periodic cell of 12.51 by 12.51 Å at 104° (1.52 nm²) that is 30 Å high.", "dft": "Plane-wave PAW DFT, with a cutoff of 570 eV (around which the plane waves fade out), the Γ point alone, Gaussian smearing of 0.02 eV and a dipole correction. Each gas is one molecule in a box, at the same cutoff. Structures were converged on r²SCAN+rVV10's own forces, to 0.03 eV/Å unless a doubt says otherwise, by our optimiser, in which a learned potential only chooses the next point. Each energy is then a single point with a search for lower electronic states, magnetic ones included. The values in HSE06-D3(BJ), rev-vdW-DF2, RPBE and ωB97M-V are such single points on r²SCAN+rVV10's structures, and not those methods' own minima or saddles. RPBE has no dispersion term, so can put a state that dispersion binds, as it does a large adsorbed molecule, far too high.", "search": "Paths were searched with the potential PET-MAD (PET-MAD-S 1.6, learned from r²SCAN without spin), with D3(BJ) added. From 64 choices of reacting atoms it relaxed 207 poses with the bonds half made, tried to climb from 41 of them to saddles, and drove the bonds from 20 other starts, and found 19 paths, repeats included. The choices were of these sorts: Ti goes to a terminal F that isn't bonded to that Hf atom; Ti goes to a bridging F of the same Hf atom; Ti goes to a bridging F that isn't bonded to that Hf atom. 6 of the lowest paths were then tried in the DFT run that gave the path that was first chosen. Each saddle has a negative curvature in DFT, and was followed down on both sides. A lower path, or another reaction altogether, may exist. Any barrier between the gas and the path's start wasn't searched for in DFT. Where a path's products lie above its saddle, it was ranked mostly by their energy in the potential. The potential also searched for deeper bound states, from about 30 starts in which the ligand had already passed. In r²SCAN+rVV10, none had a rise to the products over 0.1 eV above the path's largest. DFT relaxed the adsorbed complex from a given start, which came from this gas on another form of this face.", "zero_point_terms": "They are harmonic, from the vibrations of 14 atoms at and around the reacting bonds, with all the others held.", "warnings": "The optimiser's points go through the program's interface for dynamics, which can warn of a trajectory's energy whenever the search jumps to an unrelated structure. A real change of electronic state at a given structure shows against its single point, and is then listed as a doubt."}, "known_errors": ["This sort missed our check against the temperatures at which chlorosilanes begin to exchange Cl for F on fluoride powders, which tests only an order. Over 14 cases, the path's highest point over the free reagent in r²SCAN+rVV10 put 16 of 22 like pairs (73%) in the measured order, where the mark was 75% and chance gives 50%. No other reagent or sort of surface was tested. Si(CH₃)₄, which doesn't react, lay above SiCl₄ on 5 of the 5 fluorides that have both values, where the mark was 5 of 6. No single step's measured barrier was found.", "A search with twice the effort and another seed led DFT to a highest saddle or a product over 0.1 eV lower in 8 of 28 repeated cases (by up to 1.19 eV), and to another sort of outcome in 3. On bare oxides alone, it found a lower one in 4 of 7. A finer k-mesh changed 14 cases' energies by 0.003 eV on average (0.4% of their mean size), and by at most 0.01.", "Molecules and crystals passed our check of the changes between like cases, against measured or tabulated enthalpies, which include the vibrations that these energies lack. r²SCAN+rVV10's mean errors, with their shares of the enthalpies' mean size, were 0.17 eV (5%) for 19 sublimations of halides, 0.10 eV (9%) for 13 gaseous dimers and adducts, 0.31 eV (33%) for 9 gas reactions that each exchange two to four F for Cl (half of it from InF₃ alone) and 0.33 eV (35%) for 4 reactions that form gaseous acetylacetonates. In the first two groups its values mostly lie above the enthalpies. On r²SCAN+rVV10's structures the four shares were 4, 8, 50 and 52% in HSE06-D3(BJ); 11, 10, 39 and 46% in rev-vdW-DF2; 43, 42, 41 and 53% in RPBE; 4, 5, 35 and 24% in ωB97M-V.", "Energies are electronic ones, extrapolated to no smearing, with no zero-point, thermal or entropy terms and no spin–orbit coupling. They hold for this slab and coverage, and the slab's size wasn't varied for this case."], "doubts": ["Some of these results are doubtful; see the notes after them."], "reacting_bonds": {"site_and_mechanism": "Ti goes to a terminal F that isn't bonded to that Hf atom", "bonds_to_form": ["Cl165–Hf30", "Ti161–F141"], "bonds_to_break": ["Ti161–Cl165"]}, "outcome": "One saddle was found on the path. The step's largest rise is from the adsorbed complex to the products apart. ", "values": [{"quantity": "barrier", "definition": "The energy of the saddle less that of the adsorbed complex. The path itself starts 0.25 eV above the latter, and no barrier between those two was calculated.", "eV": {"r²SCAN+rVV10": 0.42, "HSE06-D3(BJ)": 0.43, "rev-vdW-DF2": 0.37, "RPBE": 0.4, "ωB97M-V": 0.33}, "agreement": "The slab's 4 methods with dispersion span 0.10 eV, or 24% of r²SCAN+rVV10's value.", "zero_point_term_to_add_eV": {"r²SCAN+rVV10": 0.0}}, {"quantity": "saddle's energy from the gas", "definition": "The energy of the saddle less that of the reactants apart. It's negative where the saddle lies below the gas's level.", "eV": {"r²SCAN+rVV10": -0.61, "HSE06-D3(BJ)": -0.55, "rev-vdW-DF2": -0.23, "RPBE": 1.11, "ωB97M-V": -0.69}, "agreement": "The slab's 4 methods with dispersion agree on the sign, and span 0.46 eV, or 75% of r²SCAN+rVV10's value. RPBE, without dispersion, has the opposite sign to r²SCAN+rVV10.", "zero_point_term_to_add_eV": {"r²SCAN+rVV10": 0.03}}, {"quantity": "reverse barrier", "definition": "The energy of the saddle less that of the path's end.", "eV": {"r²SCAN+rVV10": 0.13, "HSE06-D3(BJ)": 0.05, "rev-vdW-DF2": 0.1, "RPBE": 0.0, "ωB97M-V": 0.13}, "agreement": "The slab's 4 methods with dispersion span 0.08 eV, or 62% of r²SCAN+rVV10's value.", "zero_point_term_to_add_eV": {"r²SCAN+rVV10": 0.0}}, {"quantity": "largest rise", "definition": "Each method's own largest rise from one state to a later one, between the reactants and the products, among the states that it calculated. In r²SCAN+rVV10 it's from the adsorbed complex to the products apart.", "eV": {"r²SCAN+rVV10": 1.36, "HSE06-D3(BJ)": 1.31, "rev-vdW-DF2": 1.0, "RPBE": 1.11, "ωB97M-V": 1.25}, "agreement": "The slab's 4 methods with dispersion span 0.36 eV, or 26% of r²SCAN+rVV10's value.", "zero_point_term_to_add_eV": {"r²SCAN+rVV10": -0.02}}, {"quantity": "adsorption energy", "definition": "The energy of the adsorbed complex less that of the reactants apart. It's negative where the gas binds. That state is a chemically bound adduct, with Ti161–F143 formed. The whole face wasn't searched.", "eV": {"r²SCAN+rVV10": -1.04, "HSE06-D3(BJ)": -0.98, "rev-vdW-DF2": -0.6, "RPBE": 0.71, "ωB97M-V": -1.02}, "agreement": "The slab's 4 methods with dispersion agree on the sign, and span 0.44 eV, or 42% of r²SCAN+rVV10's value. RPBE, without dispersion, has the opposite sign to r²SCAN+rVV10.", "zero_point_term_to_add_eV": {"r²SCAN+rVV10": 0.03}}, {"quantity": "reaction energy", "definition": "The energy of the products apart less that of the reactants apart. It's negative where the step releases energy. The surface after was relaxed from this path's end, and may not be in its lowest form.", "eV": {"r²SCAN+rVV10": 0.32, "HSE06-D3(BJ)": 0.34, "rev-vdW-DF2": 0.4, "RPBE": 0.7, "ωB97M-V": 0.23}, "agreement": "The slab's 4 methods with dispersion agree on the sign, and span 0.17 eV, or 53% of r²SCAN+rVV10's value. RPBE, without dispersion, has the same sign as r²SCAN+rVV10.", "zero_point_term_to_add_eV": {"r²SCAN+rVV10": 0.01}}, {"quantity": "reaction energy before anything leaves", "definition": "The energy of the path's end less that of the reactants apart.", "eV": {"r²SCAN+rVV10": -0.74, "HSE06-D3(BJ)": -0.6, "rev-vdW-DF2": -0.32, "RPBE": 1.11, "ωB97M-V": -0.83}, "agreement": "The slab's 4 methods with dispersion agree on the sign, and span 0.51 eV, or 69% of r²SCAN+rVV10's value. RPBE, without dispersion, has the opposite sign to r²SCAN+rVV10.", "zero_point_term_to_add_eV": {"r²SCAN+rVV10": 0.04}}, {"quantity": "desorption energy of what leaves", "definition": "The energy of the products apart less that of the path's end. It includes the surface's relaxation afterwards, and no barrier to it was searched for.", "eV": {"r²SCAN+rVV10": 1.06, "HSE06-D3(BJ)": 0.94, "rev-vdW-DF2": 0.73, "RPBE": -0.41, "ωB97M-V": 1.05}, "agreement": "The slab's 4 methods with dispersion agree on the sign, and span 0.33 eV, or 31% of r²SCAN+rVV10's value. RPBE, without dispersion, has the opposite sign to r²SCAN+rVV10.", "zero_point_term_to_add_eV": {"r²SCAN+rVV10": -0.03}}, {"quantity": "reaction energy once the surface has settled", "definition": "The same equation's energy, with the surface after in the lowest form that a separate search found for the ligand on that atom. It was relaxed by DFT, at a cutoff of 570 eV throughout, and no path to it was calculated. This record's doubts don't cover that form.", "eV": {"r²SCAN+rVV10": 0.15, "rev-vdW-DF2": 0.19, "RPBE": 0.36, "HSE06-D3(BJ)": 0.12, "ωB97M-V": 0.07}, "agreement": "The slab's 4 methods with dispersion agree on the sign, and span 0.12 eV, or 80% of r²SCAN+rVV10's value. RPBE, without dispersion, has the same sign as r²SCAN+rVV10."}], "rate_constants": {"about": "log₁₀ of rates in s⁻¹ over one saddle at one site, by harmonic transition-state theory. Each takes its method's energies, and r²SCAN+rVV10's quantum vibrations of the atoms that the zero-point terms cover, with those under 50 cm⁻¹ raised to that. The spread is that of the methods with dispersion. It isn't the whole error, since tunnelling, other paths, anharmonic motion and the other atoms' entropy are left out. None is given where a barrier is too low for the theory, or from a molecule that the method binds by under 3kT. They haven't been checked against measurements, and aren't rates of growth or etching.", "tables": [{"of": "From the gas over the saddle. It's for a free site and an ideal gas at 1 Torr, and holds while adsorbed molecules mostly desorb again. None is given where they would mostly fill the site. The products lie above this saddle, so the whole step can be far slower.", "rates": [{"celsius": 150, "log10_per_second": {"r²SCAN+rVV10": null, "HSE06-D3(BJ)": null, "rev-vdW-DF2": 1.3, "RPBE": -14.6, "ωB97M-V": null}}, {"celsius": 250, "log10_per_second": {"r²SCAN+rVV10": null, "HSE06-D3(BJ)": 4.1, "rev-vdW-DF2": 1.0, "RPBE": -11.9, "ωB97M-V": null}}, {"celsius": 350, "log10_per_second": {"r²SCAN+rVV10": 3.9, "HSE06-D3(BJ)": 3.4, "rev-vdW-DF2": 0.8, "RPBE": -10.0, "ωB97M-V": null}}]}, {"of": "From the adsorbed complex over the saddle. The molecule can desorb instead, so this doesn't rank gases by how readily they react. The products lie above this saddle, so the whole step can be far slower.", "rates": [{"celsius": 150, "log10_per_second": {"r²SCAN+rVV10": 6.8, "HSE06-D3(BJ)": 6.7, "rev-vdW-DF2": 7.4, "RPBE": null, "ωB97M-V": 7.8}, "spread_in_decades": 1.1}, {"celsius": 250, "log10_per_second": {"r²SCAN+rVV10": 7.7, "HSE06-D3(BJ)": 7.7, "rev-vdW-DF2": 8.2, "RPBE": null, "ωB97M-V": 8.6}, "spread_in_decades": 0.9}, {"celsius": 350, "log10_per_second": {"r²SCAN+rVV10": 8.4, "HSE06-D3(BJ)": 8.4, "rev-vdW-DF2": 8.8, "RPBE": null, "ωB97M-V": 9.1}, "spread_in_decades": 0.7}]}, {"of": "Backwards from the path's end over the saddle. The molecule can desorb instead, so this doesn't rank gases by how readily they react.", "rates": [{"celsius": 150, "log10_per_second": {"r²SCAN+rVV10": 10.6, "HSE06-D3(BJ)": 11.5, "rev-vdW-DF2": 11.0, "RPBE": null, "ωB97M-V": 10.6}, "spread_in_decades": 0.9}, {"celsius": 250, "log10_per_second": {"r²SCAN+rVV10": 10.9, "HSE06-D3(BJ)": 11.7, "rev-vdW-DF2": 11.2, "RPBE": null, "ωB97M-V": 10.9}, "spread_in_decades": 0.8}, {"celsius": 350, "log10_per_second": {"r²SCAN+rVV10": 11.1, "HSE06-D3(BJ)": 11.7, "rev-vdW-DF2": 11.4, "RPBE": null, "ωB97M-V": 11.1}, "spread_in_decades": 0.6}]}]}, "notes": ["The potential also found a route to the products apart with no saddle, whose top it puts at +0.3 eV, so the gas may be able to leave without crossing this one.", "The bond Ti161–F141 is already made at the path's start, so the reagent is chemically bound there, and any barrier to that bond's forming is unknown."], "states": {"about": "All of these are r²SCAN+rVV10's, unless a key names another method. An atom's number is its place in the cell, and a bonded neighbour is any atom within about 1.3 times the sum of the covalent radii, which at a saddle can be a mere contact. Energies count from the surface before the step, with any arriving gas far away. An imaginary wavenumber is from DFT's curvature along a direction that the optimiser's model gave, so its size is a lower limit. A slab's gap and edges are those of the whole thin slab at its k-points, surface states and underside included, so they aren't the material's own. Where a molecule has no bound empty level, its LUMO is a state of its box. The dipole is the whole cell's, and is positive where its positive end is on top. A bond is called parted once it's over a fifth longer than at first, so its atoms can still be bonded neighbours.", "in_order": [{"state": "the surface before the step", "is": "a minimum", "bonded_neighbours_Å": {"Hf30": "F128 2.00, F134 2.02, F117 2.02, F139 2.04, F109 2.10, Cl160 2.30", "F141": "Hf21 1.88"}, "bader_charges_e": {"Hf30": 2.82, "F141": -0.67}, "gap_eV": {"r²SCAN+rVV10": 4.68, "HSE06-D3(BJ)": 5.78}, "band_edges_from_the_vacuum_eV": {"r²SCAN+rVV10": {"highest_filled": -9.41, "lowest_empty": -4.72}, "HSE06-D3(BJ)": {"highest_filled": -10.09, "lowest_empty": -4.32}}, "dipole_e_Å": 0.05}, {"state": "the arriving gas", "is": "a molecule of TiCl₄", "lengths_Å": {"Ti161–Cl165": 2.17}, "bonded_neighbours_Å": {"Ti161": "Cl162 2.17, Cl165 2.17, Cl164 2.17, Cl163 2.17", "Cl165": "Ti161 2.17"}, "bader_charges_e": {"Ti161": 2.03, "Cl165": -0.51}, "homo_lumo_gap_eV": {"r²SCAN+rVV10": 4.07, "HSE06-D3(BJ)": 5.11}}, {"state": "the adsorbed complex", "is": "a minimum off the path, the lowest that was found with the gas whole, which may lie at another site", "energy_eV": -1.04, "lengths_Å": {"Ti161–Cl165": 2.18, "Cl164–Hf25": 2.45, "Ti161–F143": 2.06}, "bonded_neighbours_Å": {"Hf25": "F119 2.04, F143 2.04, F133 2.05, F110 2.05, F116 2.06, F124 2.10, Cl164 2.45", "F143": "Hf25 2.04, Ti161 2.06", "Ti161": "F143 2.06, F142 2.18, Cl162 2.17, Cl165 2.18, Cl163 2.18, Cl164 2.67", "Cl164": "Hf25 2.45, Ti161 2.67", "Cl165": "Ti161 2.18"}, "bader_charges_e": {"Hf25": 2.88, "F143": -0.74, "Ti161": 2.14, "Cl164": -0.62, "Cl165": -0.46, "sum over the atoms from the gas": 0.13}, "gap_eV": {"r²SCAN+rVV10": 3.29, "HSE06-D3(BJ)": 4.34}, "dipole_e_Å": 0.05, "other_bonds_since_the_reactants": "Hf25–Cl164, F142–Ti161 and F143–Ti161 formed, and Ti161–Cl164 parted"}, {"state": "the path's start", "is": "a minimum", "energy_eV": -0.79, "lengths_Å": {"Cl165–Hf30": 2.63, "Ti161–F141": 2.08, "Ti161–Cl165": 2.63}, "other_bonds_since_the_reactants": "F148–Ti161 formed"}, {"state": "the saddle", "is": "a saddle", "energy_eV": -0.61, "lengths_Å": {"Cl165–Hf30": 2.43, "Ti161–F141": 2.0, "Ti161–Cl165": 3.55}, "angles_deg": {"Ti161–Cl165–Hf30": 143, "Cl165–Ti161–F141": 58}, "imaginary_wavenumber_per_cm": 20, "bonded_neighbours_Å": {"Hf30": "F117 2.08, F109 2.12, F134 2.13, F128 2.13, F139 2.15, Cl160 2.32, Cl165 2.43", "F141": "Ti161 2.00, Hf21 2.10", "Ti161": "F141 2.00, F148 2.15, Cl164 2.16, Cl162 2.17, Cl163 2.17", "Cl165": "Hf30 2.43"}, "bader_charges_e": {"Hf30": 2.77, "F141": -0.75, "Ti161": 2.14, "Cl165": -0.66}, "gap_eV": {"r²SCAN+rVV10": 3.18, "HSE06-D3(BJ)": 4.27}, "dipole_e_Å": 0.1, "other_bonds_since_the_reactants": "F148–Ti161 formed"}, {"state": "the path's end", "is": "a minimum", "energy_eV": -0.74, "lengths_Å": {"Cl165–Hf30": 2.42, "Ti161–F141": 2.07, "Ti161–Cl165": 4.31}, "bonded_neighbours_Å": {"Hf30": "F117 2.08, F128 2.13, F109 2.14, F134 2.15, F139 2.15, Cl160 2.32, Cl165 2.42", "F141": "Hf21 2.04, Ti161 2.07", "Ti161": "F141 2.07, F149 2.18, F148 2.23, Cl164 2.16, Cl163 2.18, Cl162 2.18", "Cl165": "Hf30 2.42"}, "bader_charges_e": {"Hf30": 2.76, "F141": -0.75, "Ti161": 2.17, "Cl165": -0.64}, "gap_eV": {"r²SCAN+rVV10": 3.2, "HSE06-D3(BJ)": 4.3}, "dipole_e_Å": 0.02, "other_bonds_since_the_reactants": "F148–Ti161 and F149–Ti161 formed"}, {"state": "the surface after the step", "is": "a minimum", "lengths_Å": {"Cl165–Hf30": 2.62}, "bonded_neighbours_Å": {"Hf30": "F134 2.07, F117 2.07, F109 2.10, F139 2.12, F128 2.16, Cl160 2.30, Cl165 2.62", "Cl165": "Hf30 2.62, Hf21 2.75"}, "bader_charges_e": {"Hf30": 2.79, "Cl165": -0.66}, "gap_eV": {"r²SCAN+rVV10": 4.41, "HSE06-D3(BJ)": 5.49}, "band_edges_from_the_vacuum_eV": {"r²SCAN+rVV10": {"highest_filled": -9.17, "lowest_empty": -4.77}, "HSE06-D3(BJ)": {"highest_filled": -9.84, "lowest_empty": -4.35}}, "dipole_e_Å": 0.02, "other_bonds_since_the_reactants": "Hf21–Cl165 formed"}, {"state": "the leaving gas", "is": "a molecule of TiCl₃F", "lengths_Å": {"Ti161–F141": 1.74}, "bonded_neighbours_Å": {"F141": "Ti161 1.74", "Ti161": "F141 1.74, Cl162 2.18, Cl163 2.18, Cl164 2.18"}, "bader_charges_e": {"F141": -0.59, "Ti161": 2.13}, "homo_lumo_gap_eV": {"r²SCAN+rVV10": 4.17, "HSE06-D3(BJ)": 5.21}}]}, "structures": {"about": "Positions in Å of the reacting groups and the atoms that hold them, with the vacuum along +z. The minima and saddles are r²SCAN+rVV10's. The slab is periodic in its plane, so two bonded atoms may be printed a cell apart.", "the path's start": "Hf21 7.75 8.70 17.87; Hf30 4.35 6.46 17.86; F109 5.37 6.01 16.08; F117 3.78 4.50 18.13; F128 5.85 7.89 18.04; F134 3.59 8.26 17.12; F139 2.83 6.03 16.45; F141 8.52 7.13 18.87; F148 9.66 4.57 18.77; F149 11.43 8.32 18.80; Cl160 3.33 6.94 19.88; Ti161 8.47 5.66 20.33; Cl162 7.16 6.88 21.57; Cl163 10.42 6.27 21.10; Cl164 8.20 3.70 21.25; Cl165 6.42 5.12 18.76", "the saddle": "Hf21 7.76 8.65 17.89; Hf30 4.33 6.48 17.88; F109 5.36 6.04 16.07; F117 3.71 4.50 18.09; F128 5.80 8.02 17.98; F134 3.56 8.29 17.08; F139 2.83 6.04 16.41; F141 8.72 7.05 18.85; F148 9.81 4.57 18.79; F149 11.36 8.31 18.79; Cl160 3.06 6.98 19.76; Ti161 9.42 5.97 20.37; Cl162 8.91 7.58 21.73; Cl163 11.56 5.84 20.74; Cl164 8.50 4.31 21.40; Cl165 6.22 5.39 18.95", "the path's end": "Hf21 7.74 8.66 17.90; Hf30 4.35 6.45 17.89; F109 5.35 6.05 16.04; F117 3.72 4.48 18.11; F128 5.79 8.02 17.95; F134 3.52 8.27 17.11; F139 2.84 6.01 16.42; F141 8.78 7.19 18.86; F148 10.30 4.88 18.76; F149 11.37 7.58 18.69; Cl160 3.18 6.96 19.82; Ti161 10.20 6.56 20.22; Cl162 10.09 8.48 21.25; Cl163 12.11 5.79 20.94; Cl164 8.78 5.38 21.36; Cl165 6.30 5.36 18.81"}, "notes_on_the_results": {"doubts": ["In the adsorbed complex a ligand has all but passed to another Hf atom, so the adsorption energy includes most of its transfer.", "At the saddle none of the step's own bonds is clearly forming or breaking: each is either well beyond a bond's length or little changed by the unstable mode, in which Cl162 moves most. So it's either a very loose saddle or that of another motion on the way, such as a group's turning. Values that rest on it are this path's, and a better path may lie lower.", "In the adsorbed complex, from which the barrier counts, the gas is bonded to Hf25, F142 and F143 and not to the reacting site. In r²SCAN+rVV10 0.25 eV of that value is its move from there to the path's start.", "This path leaves the surface 0.17 eV above its lowest form, so its reaction energy, and any rise to its products, overstate what the exchange has to cost."]}, "run_times": ["search for low forms with the learned potential PET-MAD and D3(BJ), 4 runs (155 to 160 atoms): 1,530 to 5,680 s each on 16 vCPUs (AMD EPYC, Intel Xeon).", "r²SCAN+rVV10 relaxation, with the learned potential PET-MAD choosing the steps, 24 runs (160 to 165 atoms): 63 to 424 s each on 16 vCPUs (AMD EPYC, AMD EPYC 9755, Intel Xeon).", "r²SCAN+rVV10 single point, with a search for lower electronic states, 32 runs (160 to 165 atoms): 143 to 465 s each on 16 vCPUs (AMD EPYC, AMD EPYC 9755, Intel Xeon, Intel Xeon 6975P-C).", "search for a molecule's low forms with the learned potential OrbMol-v2, 2 runs (5 atoms): 14 to 16 s each on 8 vCPUs (AMD EPYC).", "search for the step's paths with the learned potential PET-MAD and D3(BJ) (165 atoms): 10,834 s on 16 vCPUs (AMD EPYC).", "r²SCAN+rVV10 relaxation of a molecule in the DFT code, with the learned potential PET-MAD choosing the steps, 3 runs (5 atoms): 20 to 61 s each on 8 vCPUs (AMD EPYC, Intel Xeon).", "r²SCAN+rVV10 single point of a molecule in the DFT code, with a search for lower electronic states, 5 runs (5 atoms): 30 to 111 s each on 8 vCPUs (AMD EPYC, Intel Xeon).", "r²SCAN+rVV10 search for saddles and their ends in the DFT code, with the learned potential PET-MAD choosing the steps, 2 runs (165 atoms): 963 to 6,170 s each on 16 vCPUs (AMD EPYC, AMD EPYC 9755).", "rev-vdW-DF2 single point of a molecule in the DFT code, with a search for lower electronic states, 4 runs (5 atoms): 15 to 27 s each on 8 vCPUs (AMD EPYC).", "RPBE single point of a molecule in the DFT code, with a search for lower electronic states, 4 runs (5 atoms): 8 to 14 s each on 8 vCPUs (AMD EPYC).", "HSE06-D3(BJ) single point of a molecule in the DFT code, with a search for lower electronic states, 2 runs (5 atoms): 21 to 23 s each on 8 vCPUs (AMD EPYC).", "ωB97M-V single point of a molecule in the DFT code, with a search for lower electronic states, 2 runs (5 atoms): 53 to 58 s each on 8 vCPUs (AMD EPYC).", "rev-vdW-DF2 single point, with a search for lower electronic states, 5 runs (160 to 165 atoms): 73 to 221 s each on 16 vCPUs (AMD EPYC, Intel Xeon).", "RPBE single point, with a search for lower electronic states, 5 runs (160 to 165 atoms): 57 to 171 s each on 16 vCPUs (AMD EPYC, Intel Xeon, Intel Xeon 6975P-C).", "HSE06-D3(BJ) single point, with a search for lower electronic states, 2 runs (160 to 165 atoms): 25 to 27 s each on one H100.", "ωB97M-V single point, with a search for lower electronic states, 2 runs (160 to 165 atoms): 72 to 77 s each on one H100.", "rev-vdW-DF2 single points on 5 structures in the DFT code, with a search for lower electronic states (165 atoms): 877 s on 16 vCPUs (Intel Xeon).", "RPBE single points on 5 structures in the DFT code, with a search for lower electronic states (165 atoms): 658 s on 16 vCPUs (AMD EPYC 9755).", "HSE06-D3(BJ) single points on 5 structures in the DFT code, with a search for lower electronic states (165 atoms): 131 s on one H100.", "ωB97M-V single points on 5 structures in the DFT code, with a search for lower electronic states (165 atoms): 364 s on one H100.", "r²SCAN+rVV10 force constants by finite differences in the DFT code, 11 runs (160 to 165 atoms): 1,231 to 3,209 s each on 16 vCPUs (AMD EPYC, AMD EPYC 9755, Intel Xeon, Intel Xeon 6975P-C).", "r²SCAN+rVV10 force constants by finite differences in the DFT code, 2 runs (5 atoms): 84 to 97 s each on 8 vCPUs (AMD EPYC).", "search for bound states with the learned potential PET-MAD and D3(BJ), 2 runs (165 atoms): 387 to 475 s each on 16 vCPUs (Intel Xeon, Intel Xeon 6975P-C).", "rev-vdW-DF2 single points on 4 structures in the DFT code, with a search for lower electronic states (165 atoms): 485 s on 16 vCPUs (Intel Xeon 6975P-C).", "RPBE single points on 4 structures in the DFT code, with a search for lower electronic states (165 atoms): 661 s on 16 vCPUs (AMD EPYC 9755).", "HSE06-D3(BJ) single points on 4 structures in the DFT code, with a search for lower electronic states (165 atoms): 102 s on one H100.", "ωB97M-V single points on 4 structures in the DFT code, with a search for lower electronic states (165 atoms): 295 s on one H100.", "search for low forms with the learned potential PET-MAD and D3(BJ), 2 runs (155 to 160 atoms): 3,051 to 3,122 s each on 32 vCPUs (AMD EPYC).", "HSE06-D3(BJ) single point, with a search for lower electronic states, 2 runs (160 atoms): 26 to 29 s each on one H200.", "ωB97M-V single point, with a search for lower electronic states, 2 runs (160 atoms): 72 to 73 s each on one H200.", "HSE06-D3(BJ) single point, with a search for lower electronic states (160 atoms): 1,745 s on 16 vCPUs (Intel Xeon).", "a run of the DFT code that needed more memory (160 atoms): 2,093 s on 16 vCPUs (Intel Xeon).", "ωB97M-V single point, with a search for lower electronic states (160 atoms): 1,854 s on 32 vCPUs (AMD EPYC).", "r²SCAN+rVV10 relaxation of a molecule in the DFT code, with the learned potential OrbMol-v2 choosing the steps, 2 runs (5 atoms): 15 to 17 s each on 16 vCPUs (AMD EPYC).", "HSE06-D3(BJ) single point of a molecule in the DFT code, with a search for lower electronic states (5 atoms): 10 s on one H100.", "ωB97M-V single point of a molecule in the DFT code, with a search for lower electronic states, 2 runs (5 atoms): 13 to 16 s each on one H200.", "HSE06-D3(BJ) single point of a molecule in the DFT code, with a search for lower electronic states (5 atoms): 14 s on one H200."]}